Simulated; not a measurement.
{"formula": "CoCl2·H2O", "space_group": "Pna2_1", "property": "a calculation that gave no result", "of": {"calculation": "piezoelectricity"}, "method": {"name": "piezoelectricity, for the crystal as relaxed in r²SCAN+U+rVV10 (U = 2.3 eV on Co)", "program": "dft"}, "notes": ["Perturbation theory here doesn't take r²SCAN+U+rVV10 with spin. So this calculation moves atoms for the vibrations and the Born charges, and takes the electronic permittivity from HSE06, or failing that from PBEsol. It also repeats the whole in PBEsol, for comparison.", "The remaining notes are on the crystal's structure and ground state.", "In our tests on five chlorides and bromides, the gap in r²SCAN with a U was up to 1.5 eV too narrow.", "r²SCAN+U+rVV10 can choose the wrong magnetic order, or give one to a crystal that really has none.", "With a U, an order of the d orbitals can distort a crystal far more than it really does."], "structure": {"cell": {"a": 8.766, "b": 11.14, "c": 3.503}, "sites": [["Co", "4a", 0.179, 0.0206, 0], ["O", "4a", 0.1646, 0.6513, 0.4928], ["H", "4a", 0.0549, 0.6402, 0.5158], ["H", "4a", 0.1899, 0.7362, 0.5119], ["Cl", "4a", 0.0316, 0.1281, 0.4977], ["Cl", "4a", 0.1892, 0.4101, 0.0025]], "relaxed_in": "r²SCAN+U+rVV10 (U = 2.3 eV on Co)", "starting_structure": "a measured one from the Crystallography Open Database"}, "ground_state": {"method": "r²SCAN+U+rVV10", "program": "dft", "energy_above_hull_meV_per_atom": 0, "magnetic_order": "antiferromagnetic"}, "notes_on_the_results": {"notes": ["Under a small strain the magnetic atoms' orbitals changed their filling, so the response couldn't be followed.", "The remaining notes are on the crystal's structure and ground state.", "The crystal's relaxation began in space group Pnma with 24 atoms in the primitive cell, and didn't keep that symmetry."]}, "run_times": {"this_calculation": ["r²SCAN+U+rVV10 finite-difference Γ-point phonons with their ground state (24 atoms, 32 k-points, spin-polarised): 40 min on 16 vCPUs (Intel Xeon).", "r²SCAN+U+rVV10 single point with Berry-phase polarisation, 41 runs (24 atoms, spin-polarised): from 15 s (42 k-points) to 1.9 min (63 k-points) on 16 vCPUs, summing to 23 min.", "HSE06 single point (24 atoms, 8 k-points, spin-polarised): 46 s on 16 vCPUs (AMD EPYC).", "HSE06 DFPT permittivity and Born charges with their ground state (24 atoms, 8 k-points, spin-polarised): 58 min on 16 vCPUs (Intel Xeon).", "PBEsol+U single point, 4 runs (24 atoms, spin-polarised): from 18 s (20 k-points, light settings) to 40 s (32 k-points) on 4 vCPUs, summing to 1.8 min.", "PBEsol+U single point (24 atoms, 144 k-points, spin-polarised): 22 s on 16 vCPUs (AMD EPYC).", "PBEsol+U search for the lowest filling of the orbitals, 2 runs (24 atoms, 8 k-points, spin-polarised, light settings): 16 to 93 s each on 4 vCPUs.", "PBEsol+U single point with band energies, 3 runs (24 atoms, 144 k-points, spin-polarised): from 36 s (bands at 89 k-points) to 49 s (bands at 41 k-points) on 16 vCPUs, summing to 2.2 min.", "PBEsol+U DFPT permittivity and Born charges with their ground state, 2 runs (24 atoms, spin-polarised): 2.8 min (8 k-points) and 3.0 min (48 k-points, 64-point k-mesh for the field's response in a reduced basis) on 16 vCPUs.", "Together these used 35 vCPU-hours."]}}